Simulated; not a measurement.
{"formula": "Cu2Al2TeSe3", "space_group": "C2", "property": "point defect", "of": {"defect": "N on Se's site", "site": ["Se", "2b", 0, 0.7636, 0.5]}, "method": {"name": "DD-RSH-CAM supercell at one k-point, with the atoms held where r²SCAN left them after a search in PBEsol, and corrected for its size", "program": "VASP 6.6.1, with our DFT code for the band gap and the permittivities, and pydefect 0.10.1 for the correction", "known_error": "Four deep acceptors' levels were 0.4 to 1.2 eV deeper than measured."}, "notes": ["Only the nearest neighbours are listed, so longer bonds may be left out.", "A shallow level's depth isn't the hybrid's own, since the model takes its mass and permittivity from the study in r²SCAN.", "The remaining notes are on the crystal's structure and ground state.", "r²SCAN puts Cu's and Ag's filled d levels too high, so such a compound's gap is typically 0.6 to 1.1 eV too narrow, and can close."], "caution": "Some of these results are doubtful; see the notes after them.", "values": {"host_band_gap_eV": 2.7, "stable_charges": [0, -1], "transition_levels": [{"charges": "0/-1", "above_valence_band_eV": 0.08, "below_conduction_band_eV": 2.62, "kind": "shallow acceptor"}]}, "structure": {"cell": {"a": 12.59, "b": 5.707, "c": 5.71, "beta": 116.33}, "sites": [["Cu", "4c", 0.1308, 0, 0.8678], ["Al", "4c", 0.1294, 0.5241, 0.3908], ["Te", "2a", 0, 0.2559, 0], ["Se", "2b", 0, 0.7636, 0.5], ["Se", "4c", 0.25, 0.2647, 0.746]], "relaxed_in": "r²SCAN", "starting_structure": "a calculated one from the Open Quantum Materials Database"}, "ground_state": {"method": "r²SCAN", "program": "our DFT code", "energy_above_hull_meV_per_atom": 16, "magnetic_order": "none"}, "notes_on_the_results": {"notes": ["Charges from +1 to −1 were calculated, in a supercell of 48 atoms whose images lie 10.7 Å apart. There, at one mean-value k-point, away from Γ, VASP relaxed ten defect structures with PBEsol, and then, with r²SCAN, the best at each charge that the defect held. A relaxation stops, often at its first step in the second functional, once it is predicted to gain under 4 meV more in the first or 8 meV in the second, and that gain is counted. One that runs out of steps may have up to 50 meV left. The size correction (after Kumagai and Oba) uses a static permittivity of 9.1 to 9.6 by axis. Of two sites it is on the one that is lowest at a charge of −1, by 0.14 eV in PBEsol. Its other charges were started only there, and on another site its levels may differ.", "VASP then ran DD-RSH-CAM on two of the defect's structures and on the perfect cell, with the atoms held. Those are the states that were stable in r²SCAN or might become so, and the hybrid hasn't tested any other charge. The valence-band top is the perfect cell's highest level, moved by r²SCAN's step from its k-point to the true top, and the gap of 2.7 eV is DD-RSH-CAM's by our DFT code. These values leave out spin–orbit coupling, which narrows the ground state's gap by 0.04 eV. DD-RSH-CAM's share of exact exchange falls from 100% at short range to 14% at long range, which is the inverse of the crystal's electronic permittivity, and is half way between at 0.4 Å. In our tests DD-RSH-CAM gives Cu₂O its measured gap, but makes those of CuCl, CuBr and CuI 0.5 to 0.8 eV too wide.", "As the Fermi level rises through the gap, the defect's charge goes from 0 to −1. (0/−1) is shallow: no deeper state of its hole was found, and a hydrogen-like model with a calculated band mass of 0.53 free-electron masses binds it by roughly 0.083 eV. No positive state was found to be stable in the gap.", "Counting from the valence-band top, the study from r²SCAN's energies, in HSE06's gap of 2.1 eV, has (0/−1) shallow, about 0.083 eV from the valence-band top by a hydrogen-like model.", "At a charge of −1, it has 2 Al at 1.82 Å and 2 Cu at 1.99 Å, where Se had 2 Al at 2.41 Å and 2 Cu at 2.42 Å, and lies 0.3 Å off the site, and 2 Cu atoms have moved 0.6 to 0.8 Å towards the defect's site.", "In DD-RSH-CAM some of the charge is in a band at a charge of 0, so that state is left out.", "These further numbers aren't settled. A state at a charge of 0 isn't counted, since some of the charge is in a band. If it is counted, then by DD-RSH-CAM's own states, at 0 and −1, (0/−1) lies 0.18 eV above the valence-band top. The energy of so spread a hole depends on the cell. At its one k-point, the perfect crystal's highest filled level lies 0.17 eV below the valence-band top, and the hole gains up to 0.24 eV by exchange with itself."]}, "run_times": {"this_property": ["Our DFT code, r²SCAN DFPT permittivity and Born charges with their ground state (8 atoms, 128 k-points, further k-points of its own for the field's response): 5.9 min on 4 vCPUs (Intel Xeon Platinum 8259CL).", "Our DFT code, RPA@r²SCAN dielectric matrix at one q-point with its ground state (8 atoms, 4 k-points, 767 empty bands, 150 eV screening cutoff): 15 s on 16 vCPUs (AMD EPYC).", "Our DFT code, DD-RSH-CAM single point (8 atoms, 75 k-points): 78 s on 16 vCPUs (AMD EPYC).", "Our DFT code, DD-RSH-CAM's screened stand-in single point with band energies (8 atoms, 75 k-points, bands at 2 k-points): 2.5 min on 16 vCPUs (AMD EPYC).", "Our DFT code, r²SCAN single point (8 atoms, 48 k-points): 7 s on 4 vCPUs (Intel Xeon 6975P-C).", "Our DFT code, HSE06 single point with band energies (8 atoms, 75 k-points, bands at 2 k-points): 97 s on 16 vCPUs (AMD EPYC).", "Our DFT code, r²SCAN single point with band energies (8 atoms, 5×5×5 k-mesh, bands at 4 k-points): 20 s on 4 vCPUs (AMD EPYC).", "Our DFT code, r²SCAN DFPT Γ-point phonons, permittivity and Born charges with their ground state (8 atoms, 128 k-points, further k-points of its own for the field's response): 79 s on 16 vCPUs (AMD EPYC).", "pydefect, finite-size charge corrections, 10 runs: 2 to 3 s each on 4 vCPUs (AMD EPYC), summing to 24 s.", "Its runs, timed or not, include those on the perfect crystal, and the semilocal search for the defect's structures."]}}